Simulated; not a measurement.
{"formula": "TlYbInTe3", "space_group": "Cmcm", "property": "electric field gradients and quadrupole couplings", "method": {"name": "r²SCAN+rVV10", "program": "dft", "known_error": "In our tests on 74 crystals, none a known magnet or with a U, 83 quadrupole couplings lay typically 10% from the measured ones, but small ones can be far off, and in four salts with nearly degenerate d orbitals Fe's Mössbauer splittings were mostly 1.6 to 3 times too large."}, "notes": ["The gradients are for atoms at rest. Vzz is the tensor's principal value of largest size. A coupling is the size of eQVzz/h, for the isotope's tabulated quadrupole moment Q (Stone, IAEA, INDC(NDS)-0833, 2021). A site's number counts its element's sites in the structure's order.", "Spin–orbit coupling is left out, which can move the gradients at and beside Tl, Yb, In and Te. In our tests it moved some heavy elements' by next to nothing, and Bi's in Bi₂Se₃ by over half.", "We haven't compared a gradient at Tl with measurement, so the known error doesn't cover it.", "The gradients are those of the magnetic state, whose order, uneven filling of the orbitals or slight distortion can give a site a gradient or an asymmetry that the structure's symmetry forbids. Where it makes a site's atoms differ, the largest is given. An NQR line leaves out the hyperfine field of that order, which would split it.", "The remaining notes are on the crystal's structure and ground state.", "r²SCAN binds trivalent Yb too weakly, by about 0.6 eV for each Yb atom beyond its usual error, and divalent YbCl₂ by 0.4, in our tests against measurement."], "caution": "Some of these results are doubtful; see the notes after them.", "structure": {"cell": {"a": 4.506, "b": 15.149, "c": 11.757}, "sites": [["Tl", "4c", 0, 0.24, 0.25], ["Yb", "4a", 0, 0, 0], ["In", "4c", 0, 0.5352, 0.25], ["Te", "4c", 0, 0.918, 0.25], ["Te", "8f", 0, 0.3604, 0.5566]], "relaxed_in": "r²SCAN+rVV10", "starting_structure": "a calculated one from the Open Quantum Materials Database"}, "values": {"sites": {"Tl": {"Vzz_1e21_V_per_m2": -4.04, "asymmetry": 0.09}, "Yb": {"Vzz_1e21_V_per_m2": null}, "In": {"Vzz_1e21_V_per_m2": -7.11, "asymmetry": 0.73, "Vzz_axis": "along c", "isotope": "115In", "quadrupole_coupling_size_MHz": 133, "highest_NQR_line_MHz": 21.2}, "Te1": {"Vzz_1e21_V_per_m2": -31.6, "asymmetry": 0.65}, "Te2": {"Vzz_1e21_V_per_m2": 36.8, "asymmetry": 0.0}}}, "ground_state": {"method": "r²SCAN+rVV10", "program": "dft", "energy_above_hull_meV_per_atom": 54, "magnetic_order": "ferromagnetic", "kind_of_order_is_decided_in_this_method": false}, "notes_on_the_results": {"notes": ["In 10²¹ V/m², Vzz comes out as +5.21 (asymmetry 0.39) at Yb. That isn't given as a value, since the f shell may be partly filled, and this calculation can't be relied on for which of its orbitals are filled.", "By Löwdin's projections, In's p orbital along the axis of Vzz holds 0.65 electrons, and the two across it 0.58 each on average. These counts move charge from anions to cations, so they compare only between sites with like neighbours, and to about 0.03 electron. In our tests an imbalance of under 0.2 electron followed the gradient poorly.", "At Tl, Te1 and Te2, a coarser mesh of k-points may change the gradient by up to a quarter, or by 0.04 × 10²¹ V/m² where it is small.", "The remaining notes are on the crystal's structure and ground state.", "The magnetic order is undecided, since no order with opposed spins was tried. DFT often gives a metal weak moments that the real one lacks, so this one's may not be real.", "r²SCAN puts ytterbium's filled 4f states too high, which often closes a gap, and then makes its magnetic order unreliable. In that functional the crystal's electrons nearly fill whole bands, so the real one may well be a semiconductor.", "Spin–orbit coupling takes the ground state's density of states at the Fermi level from 0.47 to 2.07 per eV per atom. So large a change may come from a sharp peak, and is then unreliable.", "Its moment on Yb probably comes from its 4f states lying too high, since divalent Yb has none."]}, "run_times": {"this_property": ["r²SCAN+rVV10 single point with electric field gradients, 2 runs (12 atoms, spin-polarised): 3.5 min (288 k-points) and 6.0 min (576 k-points) on 16 vCPUs (Intel Xeon).", "r²SCAN+rVV10 single point (12 atoms, 288 k-points, spin-polarised): 3.5 min on 16 vCPUs (Intel Xeon).", "Together these used 3.5 vCPU-hours."]}}